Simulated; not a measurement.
{"formula": "SrMg2MnN4", "space_group": "Pmn2_1", "property": "Bader charges", "method": {"name": "r²SCAN, with Bader's analysis of the density", "program": "our DFT code", "known_error": "In our tests on over 100 crystals, our DFT code's and VASP's mean charges of an element differed by 0.01 e in the median, and by about 0.3 e at most, in perchlorates, where our DFT code's match a calculation with all the electrons."}, "notes": ["Sites are numbered by element in the order of the structure's list, and are given only where an element's atoms differ by 0.05 e or more.", "A Bader charge is not an oxidation state: in a salt it's usually smaller, and in an alloy it also counts how the atoms share the space.", "Our own script averages the atoms' charges, and gives any maximum of the density on a bond between two like atoms of a non-metal or metalloid to those atoms.", "Electrons between the atoms, as in an electride, count as an atom's unless the density has a maximum there.", "The remaining notes are on the crystal's structure and ground state.", "r²SCAN can give a metal moments that are too large, or that the real one lacks, and can choose the wrong order."], "caution": "The crystal's structure or ground state is in some doubt; see the notes after the results.", "structure": {"cell": {"a": 7.287, "b": 5.54, "c": 5.372}, "sites": [["Sr", "2a", 0, 0.1647, 0], ["Mg", "4b", 0.2437, 0.3283, 0.4863], ["Mn", "2a", 0, 0.8014, 0.4755], ["N", "2a", 0, 0.1184, 0.5119], ["N", "2a", 0, 0.7398, 0.1586], ["N", "4b", 0.191, 0.6754, 0.6105]], "relaxed_in": "r²SCAN", "starting_structure": "a calculated one from the Alexandria database"}, "values": {"mean_charges_e": {"Sr": 1.5, "Mg": 1.69, "Mn": 1.65, "N": -1.63}, "charges_of_unlike_sites_e": {"N1": -1.68, "N2": -1.61, "N3": -1.62}, "mean_basin_volumes_Å3": {"Sr": 17.5, "Mg": 5.5, "Mn": 8.0, "N": 18.0}}, "ground_state": {"method": "r²SCAN", "program": "our DFT code", "energy_above_hull_meV_per_atom": 137, "magnetic_order": "ferromagnetic", "kind_of_order_is_decided_in_this_method": false}, "notes_on_the_results": {"notes": ["The remaining notes are on the crystal's structure and ground state.", "The magnetic order is undecided, since the lowest states are too close to rank with confidence.", "The gap depends on the order: in r²SCAN and on the same k-points, another state, with opposed spins and no net moment, has a gap of 0.22 eV.", "The ground state's bands, in r²SCAN, touch or overlap only slightly, and that functional can close a real gap."]}, "run_times": {"this_property": ["Our DFT code, r²SCAN single point with Bader charges (16 atoms, 512 k-points, spin-polarised): 40 s on 16 vCPUs (AMD EPYC)."]}}